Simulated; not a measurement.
{"formula": "LaAu3Sb2", "space_group": "P-1", "property": "electric field gradients and quadrupole couplings", "method": {"name": "r²SCAN", "program": "dft", "known_error": "These runs use's own PAW data, which differ from the ground state's."}, "notes": ["The gradients are for atoms at rest. Vzz is the tensor's principal value of largest size. A coupling is the size of eQVzz/h, for the isotope's tabulated quadrupole moment Q (Stone, IAEA, INDC(NDS)-0833, 2021). A site's number counts its element's sites in the structure's order.", "Spin–orbit coupling is left out, which can move the gradients at and beside Au and Sb. In our tests it moved some heavy elements' by next to nothing, and Bi's in Bi₂Se₃ by over half."], "caution": "Some of these results are doubtful; see the notes after them.", "structure": {"cell": {"a": 5.074, "b": 7.016, "c": 8.863, "alpha": 68.95, "beta": 76.62, "gamma": 91.4}, "sites": [["La", "2i", 0.1561, 0.1693, 0.2276], ["Au", "2i", 0.1054, 0.319, 0.5685], ["Au", "2i", 0.3095, 0.1012, 0.8505], ["Au", "2i", 0.3155, 0.526, 0.8281], ["Sb", "2i", 0.2271, 0.7054, 0.079], ["Sb", "2i", 0.3767, 0.7842, 0.4924]], "relaxed_in": "r²SCAN", "starting_structure": "a calculated one from the Alexandria database"}, "values": {"sites": {"La": {"Vzz_1e21_V_per_m2": 3.78, "asymmetry": 0.77, "isotope": "139La", "quadrupole_coupling_size_MHz": 18.8, "highest_NQR_line_MHz": 3.78}, "Au1": {"Vzz_1e21_V_per_m2": -19.2, "asymmetry": 0.61, "Vzz_axis": "at 29° to its shortest bond (to Sb)", "isotope": "197Au", "quadrupole_coupling_size_MHz": 254, "highest_NQR_line_MHz": 135}, "Au2": {"Vzz_1e21_V_per_m2": -15.8, "asymmetry": 0.61, "Vzz_axis": "towards a neighbouring Sb", "isotope": "197Au", "quadrupole_coupling_size_MHz": 209, "highest_NQR_line_MHz": 111}, "Au3": {"Vzz_1e21_V_per_m2": 13.2, "asymmetry": 0.27, "Vzz_axis": "at 88° to its shortest bond (to Sb)", "isotope": "197Au", "quadrupole_coupling_size_MHz": 174, "highest_NQR_line_MHz": 88.2}, "Sb1": {"Vzz_1e21_V_per_m2": -9.04, "asymmetry": 0.5, "isotope": "121Sb", "quadrupole_coupling_size_MHz": 119, "highest_NQR_line_MHz": 34.1}, "Sb2": {"Vzz_1e21_V_per_m2": 20.0, "asymmetry": 0.98, "isotope": "121Sb", "quadrupole_coupling_size_MHz": 262, "highest_NQR_line_MHz": 69.7}}}, "ground_state": {"method": "r²SCAN", "program": "dft", "energy_above_hull_meV_per_atom": 84, "magnetic_order": "none"}, "notes_on_the_results": {"notes": ["By Löwdin's projections in the DFT code, Au1's d orbitals hold 9.69 electrons, and dxy + dx²−y² − (dxz + dyz)/2 − dz² is +0.05, with z along the axis of Vzz; Au2's d orbitals hold 9.69 electrons, and dxy + dx²−y² − (dxz + dyz)/2 − dz² is 0.00, with z along the axis of Vzz; Au3's d orbitals hold 9.67 electrons, and dxy + dx²−y² − (dxz + dyz)/2 − dz² is +0.03, with z along the axis of Vzz. These counts move charge from anions to cations, so they compare only between sites with like neighbours, and to about 0.03 electron. A positive imbalance makes Vzz more positive, but uneven p orbitals, which aren't counted, often outweigh it.", "The gradient at Au1, Au2 and Au3 is less sure than the known error says. Those of linear gold(I) were 11 to 38% too small, and those of square-planar gold(III) up to 1.9 mm/s off, most of all where the measured one is near zero.", "At La, Sb1 and Sb2, a coarser mesh of k-points may change the gradient by up to a quarter, or by 0.04 × 10²¹ V/m² where it is small.", "Where the asymmetry is near 1, Vzz's sign and axis say little.", "The remaining notes are on the crystal's structure and ground state.", "The crystal's relaxation moved far from the starting structure."]}, "run_times": {"this_property": ["r²SCAN single point with electric field gradients (12 atoms, 728 k-points): 84 s on 16 vCPUs (Intel Xeon).", "r²SCAN single point with electric field gradients on a coarser k-mesh as a check (12 atoms, 360 k-points): 60 s on 16 vCPUs (Intel Xeon).", "r²SCAN single point (12 atoms, 360 k-points): 77 s on 16 vCPUs (Intel Xeon).", "Together these used 59 vCPU-minutes."]}}